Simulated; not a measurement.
{"title": "Co-reactant's ligand exchange, on hydroxylated monoclinic ZrO₂(-111), with 4.5 bridging OH per nm²: first Zr(OMe)₄ monomer binds at O–H and loses OMe as MeOH; and in this step H₂O replaces the grafted group's OMe with OH, releasing MeOH", "sort": "co-reactant's ligand exchange", "process": "Steps of this sort occur in a co-reactant's half-cycle of atomic layer deposition. These molecules and this surface are one of many combinations that were calculated for comparison, and need not be a working process.", "equation": "O–Zr(OMe)₃* + H₂O → O–Zr(OH)(OMe)₂* + MeOH", "notation": "A star marks what is bound to the surface. The atoms before a grafted atom count the surface's hydrogens that its ligands have taken, and it may be bonded to more. OMe is methoxo.", "surface": "hydroxylated monoclinic ZrO₂(-111), with 4.5 bridging OH per nm², carrying the product of O–H* + Zr(OMe)₄ → O–Zr(OMe)₃* + MeOH. Its Zr atom is bonded to two O of the face's own", "molecules": ["Zr(OMe)₄, tetramethoxozirconium", "H₂O, water", "MeOH, methanol"], "series": [{"series": "on several surfaces: first Zr(OMe)₄ monomer binds at X–H and loses OMe as MeOH; and in this step H₂O replaces the grafted group's OMe with OH, releasing MeOH", "what_changes": "the surface", "here": "hydroxylated monoclinic ZrO₂(-111), with 4.5 bridging OH per nm²"}, {"series": "on hydroxylated monoclinic ZrO₂(-111), with 4.5 bridging OH per nm²: first ZrL₄ binds at O–H and loses L as HL; and in this step H₂O replaces the grafted group's L with OH, releasing HL", "what_changes": "the ligand L", "here": "OMe"}], "method": {"slab": "The slab was cut from the bulk crystal, with 3 trilayers, of which the lowest is held. Water was split on it, at places that were sought with the learned potential PET-MAD and ranked in r²SCAN+rVV10. Its back has the same ending, which is held too. The cell has r²SCAN+rVV10's own lattice constants. Every OH bridges two Zr, whereas half of those on the like face of HfO₂ are terminal, so the two differ in their sites as well as their cation. For this record DFT relaxed all but the 45 held atoms of the slab's 141 (Zr₃₇C₃H₂₀O₈₁), in a periodic cell of 11.97 by 12.18 Å at 114° (1.33 nm²) that is 27.5 Å high. Any DFT that went into making the slab beforehand, as for its lattice constants, was done in our DFT code, another plane-wave PAW code.", "dft": "Plane-wave PAW DFT in VASP 6.6.1, with a cutoff of 500 eV, the Γ point alone, Gaussian smearing of 0.01 eV and a dipole correction. Each gas is one molecule in a box, at the same cutoff. The PAW datasets are VASP's C_GW_new, H_GW, O_GW_new and Zr_sv_GW, whose projectors are applied in real space on slabs. Structures were converged on r²SCAN+rVV10's own forces, to 0.03 eV/Å unless a doubt says otherwise, by our optimiser, in which a learned potential only chooses the next point. Each energy is then a single point from a fresh start, with its total moment held at a whole number. Where a closed shell on a slab had orbitals that polarise easily, or a narrow gap, a start with opposed moments was tried too, and a triplet if that won, if the gap was narrow or, in r²SCAN+rVV10, if one atom had filled and empty levels close together. A molecule with a small gap was tried at other total moments. Other methods began from r²SCAN+rVV10's moments, and on a slab kept an open shell's total. The lowest state is given, and that search can miss a lower one. The values in HSE06-D3(BJ), rev-vdW-DF2 and RPBE are such single points on r²SCAN+rVV10's structures, and not those methods' own minima or saddles. RPBE has no dispersion term, so can put a state that dispersion binds, as it does a large adsorbed molecule, far too high. Short launches in RPBE start each run, seed its spins, and print the charges of r²SCAN+rVV10's orbitals, which they then hold still. Their energies and forces, of which VASP can warn, aren't used.", "search": "Paths were searched with the potential PET-MAD (PET-MAD-S 1.6, learned from r²SCAN without spin), with D3(BJ) added. From 6 choices of reacting atoms it relaxed 215 poses with the bonds half made, tried to climb from 32 of them to saddles, and drove the bonds from 20 other starts, and found 38 paths, repeats included. The choices were of these sorts: at the grafted Zr, with the molecule's hydrogen going straight to the OMe; at the grafted Zr, with the molecule's proton passed on by an OH bonded to two Zr. A second learned potential made 167 further searches for saddles and relaxed 200 poses of the adsorbed gas. The path that is given began as the second potential's proposal. 7 of the lowest paths were then tried in DFT. The record gives one that runs downhill from the gas if there is one, and otherwise the lowest, preferring those without side reactions. Each saddle has a negative curvature in DFT, and was followed down on both sides. A lower path, or another reaction altogether, may exist. Any barrier between the gas and the path's start wasn't searched for in DFT.", "zero_point_terms": "They are harmonic, from the vibrations of 13 atoms at and around the reacting bonds, with all the others held. Each is for r²SCAN+rVV10's own states, and needn't suit a method whose value is between others. DFT's are from central differences of 0.03 Å, which soften the turning of an X–H, so that a free H₂'s or HF's reads up to about 200i cm⁻¹. "}, "known_errors": ["This sort of step missed our check against measurements. Against 4 measured apparent activation energies, of silanes with silica's OH and of water with Al–CH₃, with zero-point terms added, r²SCAN+rVV10 was off by 0.27 eV on average (31% of their mean size), and too low in 2. On the same structures the error was 0.26 eV (30%) in HSE06-D3(BJ), 0.28 eV (33%) in rev-vdW-DF2, 0.48 eV (56%) in RPBE. Of 5 differences over 0.3 eV between those cases, r²SCAN+rVV10 had the right sign in 3, and was off by 0.45 eV (55%) on average. One reference was measured in supercritical CO₂, and one is our slope through two measured rates. No barrier of a metal precursor, or on a nitride, was checked. As a rough test of energies, one molecule's ligand exchanges in r²SCAN+rVV10 released this share of a whole cycle's measured heat, which includes the film's condensation: 72% for Al₂O₃. These checks, and any counts of repeated searches, are from calculations in our DFT code, another code. On our DFT code's structures for 81 cases, VASP's barriers and energies differed from that code's by a mean 0.016 eV in r²SCAN+rVV10 (1.4% of their mean size), by 0.009 eV or less in HSE06-D3(BJ) and RPBE (under 1%), and by 0.031 eV in rev-vdW-DF2 (3%). In the 38 quickest of 64 cases that were repeated whole, r²SCAN+rVV10's values differed by a median 0.013 eV (1%). But three of those searches ended with another path or site, and had values up to fourfold, or 1.5 eV, apart.", "In 97 random steps of this kind, searched with one potential, a second search with twice the tries found a path more than 0.1 eV lower, or one with no barrier, in 16, where barriers averaged 0.9 eV. Three slower ones hadn't ended, and neither search can find a mechanism that wasn't among its routes.", "In our DFT code, a finer k-mesh moved barriers and reaction energies by under 0.01 eV on average (under 1%), and by 0.17 eV at most.", "Energies are electronic ones, extrapolated to no smearing, with no zero-point, thermal or entropy terms and no spin–orbit coupling. They hold for this slab and coverage, and the slab's size wasn't varied for this case."], "doubts": ["Some of these results are doubtful; see the notes after them."], "reacting_bonds": {"site_and_mechanism": "at the grafted Zr, with the molecule's hydrogen going straight to the OMe", "bonds_to_form": ["H143–O138", "Zr126–O142"], "bonds_to_break": ["O142–H143"], "bonds_free_to_break_or_stay": ["Zr126–O138"]}, "outcome": "One saddle was found on the path. The path's largest rise is from the adsorbed complex to the products apart.", "values": [{"quantity": "barrier", "definition": "The energy of the saddle less that of the adsorbed complex. The path itself starts 0.58 eV above the latter, and no barrier between those two was calculated.", "eV": {"r²SCAN+rVV10": 0.87, "HSE06-D3(BJ)": 0.94, "rev-vdW-DF2": 0.85, "RPBE": 0.81}, "agreement": "The slab's 3 methods with dispersion span 0.09 eV, or 10% of r²SCAN+rVV10's value.", "zero_point_term_to_add_eV": {"r²SCAN+rVV10": -0.11}}, {"quantity": "saddle's energy from the gas", "definition": "The energy of the saddle less that of the reactants apart. It's negative where the saddle lies below the gas's level.", "eV": {"r²SCAN+rVV10": -0.28, "HSE06-D3(BJ)": -0.16, "rev-vdW-DF2": -0.18, "RPBE": 0.33}, "agreement": "The slab's 3 methods with dispersion agree on the sign, and span 0.12 eV, or 43% of r²SCAN+rVV10's value. RPBE, without dispersion, has the opposite sign to r²SCAN+rVV10.", "zero_point_term_to_add_eV": {"r²SCAN+rVV10": -0.01}}, {"quantity": "reverse barrier", "definition": "The energy of the saddle less that of the path's end.", "eV": {"r²SCAN+rVV10": 0.32, "HSE06-D3(BJ)": 0.33, "rev-vdW-DF2": 0.29, "RPBE": 0.29}, "agreement": "The slab's 3 methods with dispersion span 0.04 eV, or 13% of r²SCAN+rVV10's value.", "zero_point_term_to_add_eV": {"r²SCAN+rVV10": -0.13}}, {"quantity": "largest rise", "definition": "Each method's own largest rise from one state to a later one, between the reactants and the products, among the states that it calculated. In r²SCAN+rVV10 it's from the adsorbed complex to the products apart.", "eV": {"r²SCAN+rVV10": 1.3, "HSE06-D3(BJ)": 1.25, "rev-vdW-DF2": 1.18, "RPBE": 0.81}, "agreement": "The slab's 3 methods with dispersion span 0.12 eV, or 9% of r²SCAN+rVV10's value.", "zero_point_term_to_add_eV": {"r²SCAN+rVV10": -0.06}}, {"quantity": "adsorption energy", "definition": "The energy of the adsorbed complex less that of the reactants apart. It's negative where the gas binds, before it reacts. Only places near the reacting sites were searched.", "eV": {"r²SCAN+rVV10": -1.15, "HSE06-D3(BJ)": -1.09, "rev-vdW-DF2": -1.03, "RPBE": -0.47}, "agreement": "The slab's 3 methods with dispersion agree on the sign, and span 0.12 eV, or 10% of r²SCAN+rVV10's value. RPBE, without dispersion, has the same sign as r²SCAN+rVV10.", "zero_point_term_to_add_eV": {"r²SCAN+rVV10": 0.1}}, {"quantity": "reaction energy", "definition": "The energy of the products apart less that of the reactants apart. It's negative where the step releases energy. The surface after was relaxed from this path's end, and may not be in its lowest form.", "eV": {"r²SCAN+rVV10": 0.14, "HSE06-D3(BJ)": 0.16, "rev-vdW-DF2": 0.15, "RPBE": 0.1}, "agreement": "The slab's 3 methods with dispersion agree on the sign, and span 0.02 eV, or 14% of r²SCAN+rVV10's value. RPBE, without dispersion, has the same sign as r²SCAN+rVV10.", "zero_point_term_to_add_eV": {"r²SCAN+rVV10": 0.04}}, {"quantity": "reaction energy to the lowest product found", "definition": "The same equation's energy, to the lowest product of a separate search over sites and conformers, which a learned potential proposed and DFT relaxed. No path to that product was calculated. This case's series take this value. Its route or site, before it relaxed: at the grafted Zr, with the molecule's proton passed on by an OH bonded to two Zr. In it Zr103 is bonded to O82, O111, O114, O86, O142, O107 and O117; O117 is bonded to H143, Zr91 and Zr103; Zr126 is bonded to O119, O138, O133, O142 and O107; O142 is bonded to H144, Zr126 and Zr103; H143 is bonded to O117.", "eV": {"r²SCAN+rVV10": 0.09, "HSE06-D3(BJ)": 0.12, "rev-vdW-DF2": 0.11, "RPBE": -0.09}, "agreement": "The slab's 3 methods with dispersion agree on the sign, and span 0.03 eV. RPBE, without dispersion, has the opposite sign to r²SCAN+rVV10."}, {"quantity": "reaction energy before anything leaves", "definition": "The energy of the path's end less that of the reactants apart.", "eV": {"r²SCAN+rVV10": -0.6, "HSE06-D3(BJ)": -0.48, "rev-vdW-DF2": -0.47, "RPBE": 0.04}, "agreement": "The slab's 3 methods with dispersion agree on the sign, and span 0.13 eV, or 22% of r²SCAN+rVV10's value. RPBE, without dispersion, has the opposite sign to r²SCAN+rVV10.", "zero_point_term_to_add_eV": {"r²SCAN+rVV10": 0.12}}, {"quantity": "desorption energy of what leaves", "definition": "The energy of the products apart less that of the path's end. It includes the surface's relaxation afterwards, and no barrier to it was searched for.", "eV": {"r²SCAN+rVV10": 0.74, "HSE06-D3(BJ)": 0.64, "rev-vdW-DF2": 0.62, "RPBE": 0.05}, "agreement": "The slab's 3 methods with dispersion agree on the sign, and span 0.12 eV, or 16% of r²SCAN+rVV10's value. RPBE, without dispersion, has the same sign as r²SCAN+rVV10.", "zero_point_term_to_add_eV": {"r²SCAN+rVV10": -0.09}}], "rate_constants": {"about": "log₁₀ of rates in s⁻¹ over one saddle at one site, by harmonic transition-state theory. Each takes its method's energies, and r²SCAN+rVV10's quantum vibrations of the atoms that the zero-point terms cover, with those under 50 cm⁻¹ raised to that. The spread is that of the methods with dispersion. It isn't the whole error, since tunnelling, other paths, anharmonic motion and the other atoms' entropy are left out. None is given where a barrier is too low for the theory, or from a molecule that the method binds by under 3kT. They haven't been checked against measurements, and aren't rates of growth or etching.", "tables": [{"of": "From the gas over the saddle. It's for a free site and an ideal gas at 1 Torr, and holds while adsorbed molecules mostly desorb again. None is given where they would mostly fill the site. The products lie above this saddle, so the whole step can be far slower.", "rates": [{"celsius": 200, "log10_per_second": {"r²SCAN+rVV10": null, "HSE06-D3(BJ)": null, "rev-vdW-DF2": 3.9, "RPBE": -1.6}}, {"celsius": 300, "log10_per_second": {"r²SCAN+rVV10": 4.4, "HSE06-D3(BJ)": 3.3, "rev-vdW-DF2": 3.5, "RPBE": -1.0}, "spread_in_decades": 1.1}, {"celsius": 400, "log10_per_second": {"r²SCAN+rVV10": 4.1, "HSE06-D3(BJ)": 3.1, "rev-vdW-DF2": 3.3, "RPBE": -0.5}, "spread_in_decades": 1.0}]}, {"of": "From the adsorbed complex over the saddle. The molecule can desorb instead, so this doesn't rank gases by how readily they react. The products lie above this saddle, so the whole step can be far slower.", "rates": [{"celsius": 100, "log10_per_second": {"r²SCAN+rVV10": 2.1, "HSE06-D3(BJ)": 1.2, "rev-vdW-DF2": 2.4, "RPBE": 2.9}, "spread_in_decades": 1.2}, {"celsius": 200, "log10_per_second": {"r²SCAN+rVV10": 4.3, "HSE06-D3(BJ)": 3.6, "rev-vdW-DF2": 4.5, "RPBE": 5.0}, "spread_in_decades": 0.9}, {"celsius": 300, "log10_per_second": {"r²SCAN+rVV10": 5.7, "HSE06-D3(BJ)": 5.2, "rev-vdW-DF2": 5.9, "RPBE": 6.3}, "spread_in_decades": 0.7}, {"celsius": 400, "log10_per_second": {"r²SCAN+rVV10": 6.7, "HSE06-D3(BJ)": 6.3, "rev-vdW-DF2": 6.9, "RPBE": 7.2}, "spread_in_decades": 0.6}]}, {"of": "Backwards from the path's end over the saddle. The molecule can desorb instead, so this doesn't rank gases by how readily they react.", "rates": [{"celsius": 100, "log10_per_second": {"r²SCAN+rVV10": 10.1, "HSE06-D3(BJ)": 10.1, "rev-vdW-DF2": 10.6, "RPBE": null}, "spread_in_decades": 0.5}, {"celsius": 200, "log10_per_second": {"r²SCAN+rVV10": 10.7, "HSE06-D3(BJ)": 10.7, "rev-vdW-DF2": 11.1, "RPBE": null}, "spread_in_decades": 0.4}, {"celsius": 300, "log10_per_second": {"r²SCAN+rVV10": 11.1, "HSE06-D3(BJ)": 11.1, "rev-vdW-DF2": 11.4, "RPBE": null}, "spread_in_decades": 0.3}, {"celsius": 400, "log10_per_second": {"r²SCAN+rVV10": 11.4, "HSE06-D3(BJ)": 11.3, "rev-vdW-DF2": 11.6, "RPBE": null}, "spread_in_decades": 0.3}]}]}, "notes": ["HSE06-D3(BJ)'s exact exchange is on VASP's coarser grid (PRECFOCK = Fast). "], "states": {"about": "All of these are r²SCAN+rVV10's, unless a key names another method. An atom's number is its place in the cell, and a bonded neighbour is any atom within about 1.3 times the sum of the covalent radii, which at a saddle can be a mere contact. Energies count from the surface before the step, with any arriving gas far away. An imaginary wavenumber is from DFT's curvature along a direction that the optimiser's model gave, so its size is roughly a lower limit. Stiff vibrations are the harmonic ones above 1300 cm⁻¹, of the atoms around the reacting bonds alone. A slab's gap and edges are those of the whole thin slab at its k-points, surface states and underside included, so they aren't the material's own. Where a molecule has no bound empty level, its LUMO is a state of its box. The dipole is the whole cell's, and is positive where its positive end is on top. Bader's charges are from VASP's smooth valence density, in basins that critic2 found, and in tests lay up to 0.23 e from those of our DFT code (about 6% of Si's, and 10% of H's). ", "in_order": [{"state": "the surface before the step", "is": "a minimum", "lengths_Å": {"Zr126–O138": 1.95}, "stiff_vibrations_per_cm": [1466, 1479, 1485, 2972, 3032, 3044], "bonded_neighbours_Å": {"Zr126": "O119 1.93, O138 1.95, O133 2.08, O128 2.09, O107 2.14", "O138": "C137 1.39, Zr126 1.95"}, "bader_charges_e": {"Zr126": 2.59, "O138": -1.25}, "gap_eV": {"r²SCAN+rVV10": 4.44, "HSE06-D3(BJ)": 5.54}, "band_edges_from_the_vacuum_eV": {"r²SCAN+rVV10": {"highest_filled": -6.11, "lowest_empty": -1.67}, "HSE06-D3(BJ)": {"highest_filled": -6.83, "lowest_empty": -1.29}}, "dipole_e_Å": 0.31}, {"state": "the arriving gas", "is": "a molecule of H₂O", "lengths_Å": {"O142–H143": 0.96}, "stiff_vibrations_per_cm": [1629, 3778, 3882], "bonded_neighbours_Å": {"O142": "H143 0.96, H144 0.96", "H143": "O142 0.96"}, "bader_charges_e": {"O142": -1.25, "H143": 0.62}, "homo_lumo_gap_eV": {"r²SCAN+rVV10": 7.19, "HSE06-D3(BJ)": 7.95}}, {"state": "the adsorbed complex", "is": "a minimum off the path, the lowest that was found with the gas whole, which may lie at another site", "energy_eV": -1.15, "lengths_Å": {"O142–H143": 1.01, "O142–Zr101": 2.4, "H143–O119": 1.67}, "bonded_neighbours_Å": {"Zr101": "O80 2.03, O106 2.06, O112 2.10, O95 2.13, O110 2.17, O90 2.29, O142 2.40", "O119": "Zr126 1.95, Zr97 2.14", "O142": "H144 0.96, H143 1.01, Zr101 2.40", "H143": "O142 1.01"}, "bader_charges_e": {"Zr101": 2.67, "O119": -1.29, "O142": -1.32, "H143": 0.68, "sum over the atoms from the gas": 0.0}, "gap_eV": {"r²SCAN+rVV10": 4.41, "HSE06-D3(BJ)": 5.51}, "dipole_e_Å": 0.45, "other_bonds_since_the_reactants": "Zr101–O142 formed"}, {"state": "the path's start", "is": "a minimum", "energy_eV": -0.57, "lengths_Å": {"H143–O138": 2.01, "Zr126–O142": 2.48, "O142–H143": 0.97, "Zr126–O138": 2.01}}, {"state": "the saddle", "is": "a saddle", "energy_eV": -0.28, "lengths_Å": {"H143–O138": 1.22, "Zr126–O142": 2.25, "O142–H143": 1.19, "Zr126–O138": 2.18}, "angles_deg": {"O142–H143–O138": 141, "Zr126–O138–H143": 80, "H143–O142–Zr126": 77, "O138–Zr126–O142": 62}, "imaginary_wavenumber_per_cm": 670, "bonded_neighbours_Å": {"Zr126": "O119 1.94, O133 2.09, O128 2.10, O107 2.12, O138 2.18, O142 2.25, H143 2.30", "O138": "H143 1.22, C137 1.41, Zr126 2.18", "O142": "H144 0.96, H143 1.19, Zr126 2.25", "H143": "O142 1.19, O138 1.22, Zr126 2.30"}, "bader_charges_e": {"Zr126": 2.62, "O138": -1.24, "O142": -1.32, "H143": 0.65}, "gap_eV": {"r²SCAN+rVV10": 4.43, "HSE06-D3(BJ)": 5.54}, "dipole_e_Å": 0.33}, {"state": "the path's end", "is": "a minimum", "energy_eV": -0.6, "lengths_Å": {"H143–O138": 0.98, "Zr126–O142": 2.06, "O142–H143": 1.81, "Zr126–O138": 2.38}, "bonded_neighbours_Å": {"Zr126": "O119 1.95, O142 2.06, O133 2.08, O128 2.12, O107 2.14, O138 2.38", "O138": "H143 0.98, C137 1.44, Zr126 2.38", "O142": "H144 0.96, Zr126 2.06", "H143": "O138 0.98"}, "bader_charges_e": {"Zr126": 2.62, "O138": -1.23, "O142": -1.33, "H143": 0.67}, "gap_eV": {"r²SCAN+rVV10": 4.44, "HSE06-D3(BJ)": 5.54}, "dipole_e_Å": 0.42}, {"state": "the surface after the step", "is": "a minimum", "lengths_Å": {"Zr126–O142": 1.96}, "stiff_vibrations_per_cm": [3926], "bonded_neighbours_Å": {"Zr126": "O119 1.92, O142 1.96, O133 2.08, O128 2.08, O107 2.14", "O142": "H144 0.95, Zr126 1.96"}, "bader_charges_e": {"Zr126": 2.61, "O142": -1.34}, "gap_eV": {"r²SCAN+rVV10": 4.44, "HSE06-D3(BJ)": 5.54}, "band_edges_from_the_vacuum_eV": {"r²SCAN+rVV10": {"highest_filled": -6.12, "lowest_empty": -1.68}, "HSE06-D3(BJ)": {"highest_filled": -6.84, "lowest_empty": -1.3}}, "dipole_e_Å": 0.3}, {"state": "the leaving gas", "is": "a molecule of CH₄O", "lengths_Å": {"H143–O138": 0.96}, "stiff_vibrations_per_cm": [1370, 1464, 1486, 1502, 2982, 3036, 3113, 3803], "bonded_neighbours_Å": {"O138": "H143 0.96, C137 1.42", "H143": "O138 0.96"}, "bader_charges_e": {"O138": -1.17, "H143": 0.61}, "homo_lumo_gap_eV": {"r²SCAN+rVV10": 6.37, "HSE06-D3(BJ)": 7.05}}]}, "structures": {"about": "Positions in Å of the reacting groups and the atoms that hold them, with the vacuum along +z. The slab is periodic in its plane, so two bonded atoms may be printed a cell apart. The minima and saddles are r²SCAN+rVV10's.", "the path's start": "O107 9.84 1.65 15.03; O119 7.66 1.59 16.43; Zr126 9.47 1.56 17.16; O128 10.10 3.53 16.88; O133 10.37 -0.27 16.74; C137 7.57 0.80 19.59; O138 8.80 1.17 19.01; H139 7.60 -0.24 19.93; H140 7.34 1.44 20.45; H141 6.76 0.90 18.85; O142 11.33 1.68 18.78; H143 10.75 1.32 19.47; H144 12.03 1.02 18.63", "the saddle": "O107 9.82 1.63 15.07; O119 7.62 1.72 16.44; Zr126 9.41 1.53 17.14; O128 10.12 3.50 16.89; O133 10.47 -0.22 16.72; C137 7.11 0.16 19.09; O138 8.45 0.40 18.73; H139 6.89 -0.91 19.02; H140 6.92 0.49 20.12; H141 6.43 0.70 18.42; O142 10.16 1.81 19.24; H143 9.29 1.02 19.38; H144 11.02 1.59 19.61", "the path's end": "O107 9.82 1.64 15.08; O119 7.60 1.65 16.45; Zr126 9.40 1.50 17.17; O128 10.09 3.48 16.88; O133 10.45 -0.25 16.73; C137 6.84 -0.02 18.91; O138 8.26 0.04 18.67; H139 6.42 -0.72 18.19; H140 6.66 -0.39 19.92; H141 6.38 0.96 18.77; O142 9.93 1.79 19.14; H143 8.71 0.49 19.42; H144 10.62 2.32 19.52"}, "notes_on_the_results": {"doubts": ["The path's start lies 0.58 eV above the adsorbed complex. No path up to it was converged, so a higher saddle may lie there. Or a much easier way may start from that complex.", "In the adsorbed complex, from which the barrier counts, the gas is bonded to Zr101 and not to the reacting site. It binds there by 1.15 eV in r²SCAN+rVV10, so much of that value may be its release, and not the reaction's own barrier."]}, "run_times": ["search for the lowest product with the learned potential PET-MAD and D3(BJ), 2 runs (144 to 147 atoms): 545 to 633 s each on 16 vCPUs (AMD EPYC, Intel Xeon).", "first guesses at the step's saddles with the learned potential PET-MAD and D3(BJ), 2 runs (144 to 147 atoms): 753 to 861 s each on 16 vCPUs (AMD EPYC).", "relaxations with a learned potential, and not DFT, 3 runs (138 to 144 atoms): 30 to 56 s each on one shared H100.", "checks of the proposed structures with the learned potential PET-MAD and D3(BJ), 3 runs (144 to 147 atoms): 77 to 415 s each on 8 vCPUs (AMD EPYC).", "r²SCAN+rVV10 relaxation in VASP, with the learned potential PET-MAD choosing the steps (126 atoms): 904 s on 16 vCPUs (Intel Xeon).", "r²SCAN+rVV10 single point in VASP, after a rough start in RPBE, 18 runs (126 to 144 atoms): 344 to 1,301 s each on 32 vCPUs (AMD EPYC, Intel Xeon).", "r²SCAN+rVV10 relaxation of a molecule in VASP, with the learned potential PET-MAD choosing the steps, 4 runs (3 to 21 atoms): 88 to 4,921 s each on 8 vCPUs (AMD EPYC, Intel Xeon).", "r²SCAN+rVV10 single point of a molecule in VASP, after a rough start in RPBE, 4 runs (3 to 21 atoms): 86 to 379 s each on 8 vCPUs (AMD EPYC, Intel Xeon).", "r²SCAN+rVV10 relaxation in VASP, with the learned potential PET-MAD choosing the steps, 14 runs (138 to 144 atoms): 499 to 1,778 s each on 32 vCPUs (AMD EPYC, Intel Xeon).", "relaxations with the learned potential PET-MAD and D3(BJ), 2 runs (138 to 141 atoms): 103 to 275 s each on 16 vCPUs (AMD EPYC).", "search for the step's paths with the learned potential PET-MAD and D3(BJ) (144 atoms): 9,292 s on 16 vCPUs (AMD EPYC).", "searches for saddles and their ends with a learned potential, and not DFT, 3 runs (144 atoms): 14 to 192 s each on one shared H100.", "turning groups about their bonds, with no energies: 3 s on 4 vCPUs (Intel Xeon).", "r²SCAN+rVV10 search for saddles and their ends in VASP, with the learned potential PET-MAD choosing the steps (144 atoms): 9,916 s on 32 vCPUs (AMD EPYC).", "rev-vdW-DF2 single point in VASP, after a rough start in RPBE, 6 runs (138 to 144 atoms): 302 to 673 s each on 16 vCPUs (AMD EPYC).", "RPBE single point in VASP, after a rough start in RPBE, 6 runs (138 to 144 atoms): 235 to 366 s each on 16 vCPUs (AMD EPYC, Intel Xeon).", "HSE06-D3(BJ) single point in VASP, after a rough start in RPBE, 6 runs (138 to 144 atoms): 946 to 2,300 s each on 32 vCPUs (AMD EPYC, Intel Xeon).", "rev-vdW-DF2 single point of a molecule in VASP, after a rough start in RPBE, 2 runs (3 to 6 atoms): 31 to 44 s each on 8 vCPUs (AMD EPYC, Intel Xeon).", "RPBE single point of a molecule in VASP, after a rough start in RPBE, 2 runs (3 to 6 atoms): 17 to 26 s each on 8 vCPUs (AMD EPYC).", "HSE06-D3(BJ) single point of a molecule in VASP, after a rough start in RPBE, 2 runs (3 to 6 atoms): 25 to 29 s each on 8 vCPUs (AMD EPYC, Intel Xeon).", "r²SCAN+rVV10 force constants by finite differences in VASP, 5 runs (138 to 144 atoms): 5,894 to 11,150 s each on 32 vCPUs (AMD EPYC, Intel Xeon).", "r²SCAN+rVV10 force constants by finite differences in VASP, 2 runs (3 to 6 atoms): 363 to 867 s each on 8 vCPUs (AMD EPYC)."]}